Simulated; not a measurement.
{"formula": "LaNiCu", "space_group": "C2/m", "property": "relaxed structure and formation energy", "method": {"name": "r²SCAN", "program": "dft", "known_error": "On alloys and other crystals with few anions or none in our tests, it missed measured formation enthalpies by 0.05 eV per atom and volumes by 1.5% on average. Its competing phases and elements may have used any of our builds. Put on one zero, their energies agreed within 0.13 meV per atom in nine of ten, but about one magnetic run in fifty ended in another state."}, "notes": ["A learned potential took the relaxation's first steps, and DFT finished it. No distortion of lower symmetry was looked for, except any that an order of spins or orbitals brings, so the crystal may be unstable against one.", "The hull is built from a list of measured and predicted phases of these elements, in the same method. Most of those were relaxed by a learned potential and then loosely by DFT, which in a few left the potential's cell as it was.", "In our tests the cohesive energies of 22 transition metals missed by 0.4 eV per atom on average, and a compound carries its elements' errors in proportion.", "The states at the Fermi level are averaged over about 0.1 eV.", "The formation energy is relative to double hcp La, ferromagnetic fcc Ni and fcc Cu."], "structure": {"cell": {"a": 10.049, "b": 3.951, "c": 6.911, "beta": 123.72}, "sites": [["La", "4i", 0.064, 0, 0.2973], ["Ni", "4i", 0.3591, 0, 0.3238], ["Cu", "4i", 0.286, 0, 0.9158]], "relaxed_in": "r²SCAN", "before_relaxation": {"source": "a calculated one from the Alexandria database", "space_group": "C2/m", "cell": {"a": 10.014, "b": 4.007, "c": 6.963, "beta": 123.98}, "sites": [["La", "4i", 0.0622, 0, 0.297], ["Ni", "4i", 0.3584, 0, 0.3239], ["Cu", "4i", 0.2937, 0, 0.9169]]}}, "values": {"formation_energy_eV_per_atom": -0.221, "energy_above_hull_meV_per_atom": 15, "cohesive_energy_eV_per_atom": 4.38, "band_gap_eV": 0.0, "states_at_fermi_level_per_eV_per_atom": 0.73, "unenhanced_sommerfeld_coefficient_mJ_per_K2_per_mol_of_atoms": 1.73, "density_g_per_cm3": 7.6, "volume_Å3_per_atom": 19.02, "magnetic_order": "none", "dimensions_of_bonding": 3, "is_polar": false, "nearest_neighbours_Å": {"Ni–Cu": 2.47, "La–Ni": 2.87}, "neighbours": {"La": "5 Ni (1 at 2.87, 2 at 2.93 and 2 at 3.02 Å), 6 Cu at 2.96 to 3.56 Å and 6 La at 3.56 to 3.95 Å", "Ni": "3 Cu (2 at 2.47 and 1 at 2.49 Å), 1 Ni at 2.51 Å and 5 La (1 at 2.87, 2 at 2.93 and 2 at 3.02 Å)", "Cu": "3 Ni (2 at 2.47 and 1 at 2.49 Å), 2 Cu at 2.59 Å and 5 La (1 at 2.96, 2 at 3.24 and 2 at 3.29 Å)"}, "lowest_mixture_of_other_formulas": [{"formula": "LaCu2", "space_group": "P6/mmm", "share_of_atoms": 0.5, "formation_energy_eV_per_atom": -0.195, "structure_is_from": "the Materials Project"}, {"formula": "La7Ni16", "space_group": "I-42m", "share_of_atoms": 0.426, "formation_energy_eV_per_atom": -0.278, "structure_is_from": "the Materials Project"}, {"formula": "LaNi", "space_group": "Cmcm", "share_of_atoms": 0.074, "formation_energy_eV_per_atom": -0.264, "structure_is_from": "the Materials Project"}], "energy_above_that_mixture_meV_per_atom": 15}, "notes_on_the_results": {"notes": ["Another structure of this formula, one built by analogy with a form of ThNiCu, in space group Pmma, lies 8 meV per atom below the crystal. That structure has a formation energy of −0.229 eV per atom and 19.8 Å³ per atom, and is listed with 6 atoms in its primitive cell. On its own mesh of k-points, that structure's gap is zero in r²SCAN.", "No lower state came from starting with parallel or opposed spins."]}, "run_times": {"relaxation_and_ground_state": ["The learned potential PET-OMat, first guess at the structure, which DFT may not use (6 atoms): 8 s on 4 vCPUs (AMD EPYC).", "r²SCAN single point, 10 runs (6 atoms): from 12 s (288 k-points, light settings) to 49 s (756 k-points) on 4 vCPUs (Intel Xeon), summing to 4.8 min.", "r²SCAN single point, 4 runs (12 atoms, spin-polarised, light settings): from 18 s (144 k-points) to 34 s (150 k-points) on 16 vCPUs (Intel Xeon), summing to 98 s.", "r²SCAN relaxation (6 atoms, 384 k-points, 7 steps): 24 s on 16 vCPUs (Intel Xeon).", "r²SCAN single point with band energies (6 atoms, 400 k-points, bands at 546 k-points): 13 s on 16 vCPUs (Intel Xeon).", "Together these used 56 vCPU-minutes."]}}